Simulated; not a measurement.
{"formula": "MnSO4", "space_group": "F-43m", "property": "refractive index and optical absorption", "method": {"name": "r²SCAN+U by independent particles, moved to HSE06's gap, without excitons, local fields, phonons or spin–orbit coupling", "program": "dft", "known_error": "We have no test on magnets, and in our tests on 54 other crystals with direct gaps over 1.2 eV, it missed the refractive index measured below the gap by 3% on average."}, "notes": ["In a magnet one shift for all transitions is crude, and those within an ion's own shell, which colour many such crystals, are missing. Its magnetic order, with its orbitals, has less symmetry than the given structure, and so adds to any difference between polarisations. Domains, or warmth, would average that part out.", "The onsets share the error of HSE06's gap. We have no test on such salts of divalent manganese, and in our tests on ten ionic halides without moments, to which it gave 4 to 6 eV, HSE06 was 1.1 to 2.6 eV narrower than the measured band gap.", "The remaining notes are on the crystal's structure and ground state.", "In our tests on oxides of divalent Mn or Ni, the gap in r²SCAN with a U was mostly too narrow, by up to 1.8 eV.", "r²SCAN+U can choose the wrong magnetic order, or give one to a crystal that really has none."], "structure": {"cell": {"a": 8.04}, "sites": [["Mn", "4a", 0, 0, 0], ["S", "4c", 0.25, 0.25, 0.25], ["O", "16e", 0.1445, 0.1445, 0.1445]], "relaxed_in": "r²SCAN+U (U = 1.7 eV on Mn)", "starting_structure": "a calculated one from the Open Quantum Materials Database"}, "values": {"refractive_index_at_long_wavelengths": 1.41, "electronic_permittivity": 2.0, "refractive_index_at_589_nm": 1.42, "abbe_number": 56, "onset_of_direct_absorption_at_1_per_μm_eV": 6.35, "onset_above_band_gap_eV": 0.38, "onset_of_direct_absorption_at_10_per_μm_eV": 6.8, "direct_absorption_at_589_nm_per_μm": 0, "efficiency_of_an_ideal_solar_cell_0.5_μm_thick_by_direct_absorption_percent": 0.0}, "ground_state": {"method": "r²SCAN+U", "program": "dft", "energy_above_hull_meV_per_atom": 104, "magnetic_order": "antiferromagnetic"}, "notes_on_the_results": {"notes": ["Every transition is moved up by 0.92 eV, which makes the least direct gap 6.06 eV, as in HSE06. The band gap in HSE06 is 5.97 eV, and without phonons nothing is absorbed between the two.", "The transition across r²SCAN+U's least direct gap is weak: its Kane energy 2|p|²/m is 0.37 eV, as a mean over polarisations. That is summed over the 2 transitions within about 0.03 eV of the lowest. The first transition at that point whose mean Kane energy is 1 eV or more lies 2.59 eV higher.", "Some polarisation reaches 1 per μm at 6.19 eV, and at 6.51 eV all of them do, a spread of 0.32 eV.", "Up to 13 eV, the mean ε₂, smoothed by 0.1 eV, has peaks of 1.1 at 7.5 eV and 2.1 at 10.3 eV.", "The remaining notes are on the crystal's structure and ground state.", "The crystal lies 104 meV per atom above another structure of this formula, a measured one (COD 1538523) in space group Cmcm."]}, "run_times": {"this_property": ["HSE06 single point (12 atoms, 32 k-points, spin-polarised): 27 s on 16 vCPUs (Intel Xeon).", "r²SCAN+U single point with independent-particle optics (12 atoms, 216 k-points, 105 bands, k·p interpolation between the k-points, spin-polarised): 3.7 min on 4 vCPUs (Intel Xeon).", "r²SCAN+U single point with independent-particle optics (12 atoms, 216 k-points, 1 k-point for the optics, 39 empty bands, spin-polarised): 2.3 min on 4 vCPUs (Intel Xeon).", "Together these used 31 vCPU-minutes."]}}